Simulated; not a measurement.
{"formula": "Ta2C", "space_group": "P-3m1", "property": "dilute substitutional solute", "of": {"solute": "Sn"}, "method": {"name": "r²SCAN supercell, relaxed in a fixed cell and corrected for its strain", "program": "dft", "known_error": "In pure non-magnetic metals, plain r²SCAN missed 22 measured heats of solution by 0.13 eV on average and up to 0.5, 32 changes of volume by 0.6 Å³ and up to 3.8, with transition metals' the worst, and 18 bindings with a vacancy by 0.07 eV and up to 0.2, and all three heats at saturation were 0.3 to 0.7 eV too high; no compound was checked."}, "notes": ["One atom of Sn took the place of one of Ta or C in a supercell of 54 atoms that repeats every 9.3 Å, and the atoms were relaxed in the fixed cell. Each of two unlike sites was calculated.", "No site between the atoms was calculated. Each relaxation kept its starting symmetry, so a lower form with less would have been missed. Zero-point motion and the entropy of vibrations are left out.", "The values leave out spin–orbit coupling."], "caution": "The crystal's structure or ground state is in some doubt; see the notes after the results.", "structure": {"cell": {"a": 3.11, "c": 4.943}, "sites": [["Ta", "2d", "1/3", "2/3", 0.2534], ["C", "1a", 0, 0, 0]], "relaxed_in": "r²SCAN", "starting_structure": "a measured one from the Crystallography Open Database"}, "values": {"replaces": "Ta", "heat_of_solution_from_its_element_eV": 2.93, "chemical_potential_of_the_replaced_atom_for_that_heat_from_its_element_eV": -0.64, "heat_of_solution_at_saturation_eV": 2.93, "change_of_volume_Å3_per_solute_atom": 2.6, "strongest_binding_with_a_neighbouring_vacancy_that_is_not_rare_at_that_chemical_potential_eV": 1.63, "that_vacancy_is_of": "C"}, "ground_state": {"method": "r²SCAN", "program": "dft", "energy_above_hull_meV_per_atom": 0, "magnetic_order": "none"}, "notes_on_the_results": {"notes": ["Its heat of solution on Ta is 2.93 eV, counted from grey Sn (space group Fd-3m). That is for the growth of the host that favours the solute most, with a chemical potential, counted from the element at 0 K, of −0.64 eV for Ta, in equilibrium with solid Ta₄C₃ from our own calculations. It would be 7.52 eV on C, in the growth that favours each. So those differences aren't site preferences. In a growth in which the host is poorest in Ta, the Sn prefers the site of Ta to that of C by 5.86 eV. In a growth in which the host is poorest in C, the Sn prefers the site of Ta to that of C by 3.95 eV. None of the compounds of Sn that were calculated would form first in that growth, so the heat at saturation is the same. The higher that is, the less dissolves. r²SCAN puts grey tin about 0.1 eV too low beside the metal, which raises a heat that is counted from it.", "Relaxing moves the nearest atoms: 3 C by 0.07 Å outwards on average. By the cell's stress and the host's bulk modulus, each atom of Sn would swell the crystal by 2.6 Å³, or 19% of a mean atom's volume. No moment was put on the solute.", "Its binding energy with a vacancy of C at 2.19 Å is 1.63 eV, so they attract. There the Sn, which is on Ta, moves 0.03 Å towards the empty site. With other neighbours it is 1.40 eV for Ta at 3.03 Å, 0.13 eV for Ta at 3.11 Å and −0.18 eV for Ta at 3.08 Å. Each is counted from the solute and the vacancy in cells of their own, with every cell corrected for its strain. A lone vacancy takes 2.69 eV on C and 4.81 eV on Ta, in the growth for which the heat of solution is given. A kind that takes over 0.3 eV more than the cheapest is rare, and its binding doesn't count.", "The remaining notes are on the crystal's structure and ground state.", "Learned potentials relaxed some other structures of this formula and put them higher, and DFT didn't calculate them, so one may still be lower."]}, "run_times": {"this_property": ["Choice of a supercell: 4 s on 16 vCPUs (Intel Xeon).", "r²SCAN single point, 3 runs (3 atoms, 4,374 k-points): 35 to 93 s each on 4 vCPUs, summing to 2.8 min.", "r²SCAN single point, 16 runs: from 26 s (53 atoms, 3×3×3 k-mesh, spin-polarised) to 5.9 min (53 atoms, 243 k-points) on 16 vCPUs (AMD EPYC), summing to 31 min.", "r²SCAN relaxation in a fixed cell, 16 runs (3×3×3 k-mesh): from 18 s (54 atoms, 4 steps) to 1.7 min (53 atoms, 12 steps) on 16 vCPUs (AMD EPYC), summing to 13 min.", "Together these used 12 vCPU-hours.", "Its runs, timed or not, include those on the perfect crystal, but not any shared ones behind its elements' energies and its competing phases."]}}